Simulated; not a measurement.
{"formula": "InGaS3", "space_group": "P6_1", "property": "band gap under pressure", "method": {"name": "r²SCAN, from cells of slightly less and more volume with the shape and atoms relaxed, at 0 K", "program": "dft", "known_error": "In our tests of r²SCAN on nine mostly stiff crystals without moments, the gap's dE/d ln V was on average 1.0 eV from the measured one and its dE/dP 7 meV per GPa, though a soft crystal's error per GPa can be many times that."}, "notes": ["The remaining notes are on the crystal's structure and ground state.", "The gap in r²SCAN is typically 20 to 30% too narrow, by our tests."], "values": {"gap_slope_with_pressure_meV_per_GPa": 60.8, "gap_slope_with_log_volume_eV": -1.96, "least_direct_gap_slope_with_log_volume_eV": -1.58, "hydrostatic_bulk_modulus_GPa": 32.2}, "structure": {"cell": {"a": 6.777, "c": 18.056}, "sites": [["In", "6a", 0.003, 0.3323, 0], ["Ga", "6a", 0.0152, 0.3319, 0.6387], ["S", "6a", 0.0021, 0.7074, 0.011], ["S", "6a", 0.0295, 0.6596, 0.3523], ["S", "6a", 0.0399, 0.366, 0.1489]], "relaxed_in": "r²SCAN", "starting_structure": "a calculated one from the Materials Cloud three-dimensional crystals database, as copied in the data set Massive Atomic Diversity"}, "ground_state": {"method": "r²SCAN", "program": "dft", "energy_above_hull_meV_per_atom": 0, "band_gap_eV": 2.62, "magnetic_order": "none"}, "notes_on_the_results": {"notes": ["With 2% less and more volume (steps of 0.02 in ln V), and the shape and atoms relaxed, the pressure changes by +0.68 and −0.61 GPa, which is a bulk modulus of 32.2 GPa. Each 1% of volume changes a by 0.37% and c by 0.27%.", "The r²SCAN gap changes by +38 meV when squeezed and by −40 meV when stretched, so dE/d ln V is −1.96 eV and dE/dP is 60.8 meV per GPa.", "The least direct gap changes by +30 meV when squeezed and by −33 meV when stretched, so its dE/d ln V is −1.58 eV and its dE/dP is 49.0 meV per GPa."]}, "run_times": {"this_property": ["r²SCAN relaxation in a fixed cell, 7 runs (30 atoms, 72 k-points): from 27 s (1 step) to 79 s (5 steps) on 16 vCPUs (AMD EPYC), summing to 5.7 min.", "r²SCAN single point with band energies, 3 runs (30 atoms, 32 k-points): from 26 s (bands at 25 k-points) to 28 s (bands at 26 k-points) on 16 vCPUs (AMD EPYC), summing to 80 s.", "Together these used 1.9 vCPU-hours."]}}